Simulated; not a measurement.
{"formula": "Ti2CoNiPt2Zn2", "space_group": "P-4m2", "property": "electric field gradients and quadrupole couplings", "method": {"name": "r²SCAN", "program": "dft", "known_error": "These runs use the DFT code's usual PAW data, as the ground state did."}, "notes": ["The gradients are for atoms at rest. Vzz is the tensor's principal value of largest size. A coupling is the size of eQVzz/h, for the isotope's tabulated quadrupole moment Q (Stone, IAEA, INDC(NDS)-0833, 2021). A site's number counts its element's sites in the structure's order.", "Spin–orbit coupling is left out, which can move the gradients at and beside Pt. In our tests it moved some heavy elements' by next to nothing, and Bi's in Bi₂Se₃ by over half.", "The gradients are those of the magnetic state, whose order, uneven filling of the orbitals or slight distortion can give a site a gradient or an asymmetry that the structure's symmetry forbids. Where it makes a site's atoms differ, the largest is given. An NQR line leaves out the hyperfine field of that order, which would split it.", "The remaining notes are on the crystal's structure and ground state.", "r²SCAN can give a metal moments that are too large, or that the real one lacks, and can choose the wrong order."], "caution": "Some of these results are doubtful; see the notes after them.", "values": {"sites": {"Ti": {"Vzz_1e21_V_per_m2": -0.37, "asymmetry": 0.88, "isotope": "49Ti", "quadrupole_coupling_size_MHz": 2.22, "highest_NQR_line_MHz": 0.436}, "Co": {"Vzz_1e21_V_per_m2": -0.03}, "Ni": {"Vzz_1e21_V_per_m2": null}, "Pt1": {"Vzz_1e21_V_per_m2": 6.44, "asymmetry": 0.0, "Vzz_axis": "along c"}, "Pt2": {"Vzz_1e21_V_per_m2": -6.17, "asymmetry": 0.0, "Vzz_axis": "along c"}, "Zn": {"Vzz_1e21_V_per_m2": -0.13, "asymmetry": 0.62, "isotope": "67Zn", "quadrupole_coupling_size_MHz": 0.37, "highest_NQR_line_MHz": 0.104}}}, "structure": {"cell": {"a": 4.264, "c": 6.039}, "sites": [["Ti", "2g", 0, 0.5, 0.2504], ["Co", "1a", 0, 0, 0], ["Ni", "1c", 0.5, 0.5, 0.5], ["Pt", "1b", 0.5, 0.5, 0], ["Pt", "1d", 0, 0, 0.5], ["Zn", "2g", 0, 0.5, 0.7501]], "relaxed_in": "r²SCAN", "starting_structure": "a calculated one from the Open Quantum Materials Database"}, "ground_state": {"method": "r²SCAN", "program": "dft", "energy_above_hull_meV_per_atom": 0, "magnetic_order": "antiferromagnetic"}, "notes_on_the_results": {"notes": ["In 10²¹ V/m², Vzz comes out as +0.18 (asymmetry 0.00) at Ni. That isn't given as a value, since it changes much with the k-points.", "By Löwdin's projections in the DFT code, Pt1's d orbitals hold 9.02 electrons, and dxy + dx²−y² − (dxz + dyz)/2 − dz² is −0.02, with z along the axis of Vzz; Pt2's d orbitals hold 9.04 electrons, and dxy + dx²−y² − (dxz + dyz)/2 − dz² is +0.02, with z along the axis of Vzz. These counts move charge from anions to cations, so they compare only between sites with like neighbours, and to about 0.03 electron. A positive imbalance makes Vzz more positive, but uneven p orbitals, which aren't counted, often outweigh it.", "The gradient at Pt1 and Pt2 is what is left of large parts that cancel.", "At Ti, Co and Zn, a coarser mesh of k-points may change the gradient by up to a quarter, or by 0.04 × 10²¹ V/m² where it is small.", "We haven't compared a gradient at Pt1 and Pt2 with measurement, so the known error doesn't cover it.", "At Co the asymmetry comes out as 0.00, and 59Co's coupling and highest NQR line as 0.293 and 0.063 MHz. Only Vzz is given as a value, and it shows only that the gradient is near zero, since in a metal so small a one may be mostly the k-mesh's noise.", "Where the asymmetry is near 1, Vzz's sign and axis say little."]}, "run_times": {"this_property": ["r²SCAN single point with electric field gradients (16 atoms, 864 k-points, spin-polarised): 4.0 min on 16 vCPUs (Intel Xeon).", "r²SCAN single point with electric field gradients on a coarser k-mesh as a check (16 atoms, 392 k-points, spin-polarised): 4.3 min on 4 vCPUs (Intel Xeon).", "r²SCAN single point (16 atoms, 384 k-points, spin-polarised): 93 s on 16 vCPUs (Intel Xeon).", "Together these used 1.8 vCPU-hours."]}}